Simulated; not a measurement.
{"formula": "ScNbPd14", "space_group": "P4/mmm", "property": "Bader charges", "method": {"name": "r²SCAN, with Bader's analysis of the density", "program": "our DFT code", "known_error": "In our tests on over 100 crystals, our DFT code's and VASP's mean charges of an element differed by 0.01 e in the median, and by about 0.3 e at most, in perchlorates, where our DFT code's match a calculation with all the electrons."}, "notes": ["Sites are numbered by element in the order of the structure's list, and are given only where an element's atoms differ by 0.05 e or more.", "A Bader charge is not an oxidation state: in a salt it's usually smaller, and in an alloy it also counts how the atoms share the space.", "Our own script averages the atoms' charges, and gives any maximum of the density on a bond between two like atoms of a non-metal or metalloid to those atoms.", "Electrons between the atoms, as in an electride, count as an atom's unless the density has a maximum there."], "structure": {"cell": {"a": 5.569, "c": 7.851}, "sites": [["Sc", "1a", 0, 0, 0], ["Nb", "1c", 0.5, 0.5, 0], ["Pd", "1b", 0, 0, 0.5], ["Pd", "1d", 0.5, 0.5, 0.5], ["Pd", "2e", 0, 0.5, 0.5], ["Pd", "2f", 0, 0.5, 0], ["Pd", "8r", 0.2523, 0.2523, 0.2459]], "relaxed_in": "r²SCAN", "starting_structure": "a calculated one from the Alexandria database"}, "values": {"mean_charges_e": {"Sc": 1.66, "Nb": 1.57, "Pd": -0.23}, "charges_of_unlike_sites_e": {"Pd1": -0.07, "Pd2": -0.03, "Pd3": -0.06, "Pd4": -0.42, "Pd5": -0.27}, "mean_basin_volumes_Å3": {"Sc": 9.5, "Nb": 12.5, "Pd": 15.8}}, "ground_state": {"method": "r²SCAN", "program": "our DFT code", "energy_above_hull_meV_per_atom": 36, "magnetic_order": "none"}, "run_times": {"this_property": ["Our DFT code, r²SCAN single point with Bader charges (16 atoms, 864 k-points): 46 s on 16 vCPUs (Intel Xeon)."]}}